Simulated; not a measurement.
{"formula": "Ca4Cu3Zn2As5", "space_group": "P6_3/mmc", "property": "orbital make-up of the electronic states", "method": {"name": "r²SCAN, with Löwdin's projections of the states", "program": "our DFT code", "known_error": "In our tests on 61 crystals, our DFT code and VASP agreed within 0.05 eV on a centre and 1 point on a share nine times in ten, but another choice of orbitals often changes a share by 10 to 60% of itself, and typically moves a centre by 0.1 eV, or by 0.3 for an early metal's d and 0.7 for a metal's p."}, "notes": ["Our DFT code projects the states on free atoms' orbitals, made orthogonal by Löwdin's method, and our own script averages over energy, so counts and shares are approximate.", "A shell's centre is the mean energy of the middle 80% of its filled states, over all its element's atoms, and its marks are the means around their 10% and 90% points. Its count includes its share of the bonds, so a formally empty shell has one too.", "In our tests against measurement (in arXiv:1505.05245 and arXiv:2007.11150), r²SCAN put the d states of Zn and Cd 1.6 to 3.2 eV too high.", "Energies are from the valence-band top, and states are counted down to −12 eV, or −17 for Zn 3d, As 4s and As 4p. A shell may have gaps between its marks, so its centre is a mean and needn't be a level. Weight in a distant band can pull a mark far out, and the centre too.", "The shares of the highest filled and the lowest empty state are means over any states that are degenerate with them. Those within 0.3 eV can differ, since a flatter band nearby can outweigh that state.", "The rest of the states lies in shells that aren't named, such as most elements' outer s, or in no orbital, as between the atoms. At the lowest empty state it is so large that the named shells are a poor description. Most metals' empty p shells aren't projected on, so their neighbours' counts and shares take in part of that weight.", "The empty d shell of Ca is projected on for the shares, and not for the counts.", "The d shell of Ca is wide enough to take in part of the neighbours' states, so its weight in the filled states can be too high."], "caution": "The crystal's structure or ground state is in some doubt; see the notes after the results.", "values": {"filled_shells": {"Cu 3d": {"electrons_per_atom": 9.8, "centre_eV": -3.6, "lower_mark_eV": -4.6, "upper_mark_eV": -2.4}, "Zn 3d": {"electrons_per_atom": 10.0, "centre_eV": -8.25, "lower_mark_eV": -8.5, "upper_mark_eV": -8.0}, "As 4s": {"electrons_per_atom": 1.7, "centre_eV": -11.83, "lower_mark_eV": -12.4, "upper_mark_eV": -8.1}, "As 4p": {"electrons_per_atom": 4.8, "centre_eV": -3.57, "lower_mark_eV": -5.9, "upper_mark_eV": -1.7}}, "shares_within_0.3_eV_of_the_valence_band_top_percent": {"As 4p": 62, "Cu 3d": 24, "Ca 3d": 8, "the rest": 6}, "shares_within_0.3_eV_of_the_conduction_band_bottom_percent": {"Ca 3d": 57, "As 4p": 5, "As 4s": 1, "Cu 3d": 1, "the rest": 35}, "shares_of_the_highest_filled_state_percent": {"As 4p": 68, "Cu 3d": 23, "Ca 3d": 4, "the rest": 5}, "shares_of_the_lowest_empty_state_percent": {"As 4s": 17, "Ca 3d": 5, "the rest": 78}}, "structure": {"cell": {"a": 4.156, "c": 37.765}, "sites": [["Ca", "4e", 0, 0, 0.0923], ["Ca", "4e", 0, 0, 0.1974], ["Cu", "2c", "1/3", "2/3", 0.25], ["Cu", "4f", "1/3", "2/3", 0.6442], ["Zn", "4f", "1/3", "2/3", 0.0243], ["As", "2d", "1/3", "2/3", 0.75], ["As", "4f", "1/3", "2/3", 0.1449], ["As", "4f", "1/3", "2/3", 0.5444]], "relaxed_in": "r²SCAN", "starting_structure": "a guess, made by putting other elements into another crystal's structure, and relaxing or resizing it with learned potentials"}, "ground_state": {"method": "r²SCAN", "program": "our DFT code", "energy_above_hull_meV_per_atom": 0, "magnetic_order": "none"}, "notes_on_the_results": {"notes": ["The remaining notes are on the crystal's structure and ground state.", "In r²SCAN, a gap as narrow as this crystal's is often half the real one, or less."]}, "run_times": {"this_property": ["Our DFT code, r²SCAN single point with density of states, 2 runs (28 atoms, 192 k-points, 768-point k-mesh for the density of states): 1.9 to 2.5 min each on 16 vCPUs (Intel Xeon).", "Of these, the runs added for the analysis of the shells (methods run: r²SCAN) used 40 vCPU-minutes.", "Of these, the runs added for the analysis of the band edges (methods run: r²SCAN) used 30 vCPU-minutes.", "A calculation may also rest on runs that weren't added for it."]}}